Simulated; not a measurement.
{"formula": "MgCr2Pd9", "space_group": "P4/mmm", "property": "Bader charges", "method": {"name": "r²SCAN, with Bader's analysis of the density", "program": "our DFT code", "known_error": "In our tests on over 100 crystals, our DFT code's and VASP's mean charges of an element differed by 0.01 e in the median, and by about 0.3 e at most, in perchlorates, where our DFT code's match a calculation with all the electrons."}, "notes": ["Sites are numbered by element in the order of the structure's list, and are given only where an element's atoms differ by 0.05 e or more.", "A Bader charge is not an oxidation state: in a salt it's usually smaller, and in an alloy it also counts how the atoms share the space.", "Our own script averages the atoms' charges, and gives any maximum of the density on a bond between two like atoms of a non-metal or metalloid to those atoms.", "Electrons between the atoms, as in an electride, count as an atom's unless the density has a maximum there.", "The remaining notes are on the crystal's structure and ground state.", "r²SCAN can give a metal moments that are too large, or that the real one lacks, and can choose the wrong order."], "values": {"mean_charges_e": {"Mg": 1.62, "Cr": 1.03, "Pd": -0.41}, "charges_of_unlike_sites_e": {"Pd1": -0.56, "Pd2": -0.34, "Pd3": -0.34, "Pd4": -0.44}, "mean_basin_volumes_Å3": {"Mg": 5.4, "Cr": 10.7, "Pd": 16.9}}, "structure": {"cell": {"a": 3.9, "c": 11.746}, "sites": [["Mg", "1a", 0, 0, 0], ["Cr", "2g", 0, 0, 0.3341], ["Pd", "1c", 0.5, 0.5, 0], ["Pd", "2e", 0, 0.5, 0.5], ["Pd", "2h", 0.5, 0.5, 0.3349], ["Pd", "4i", 0, 0.5, 0.1699]], "relaxed_in": "r²SCAN", "starting_structure": "a calculated one from the Alexandria database"}, "ground_state": {"method": "r²SCAN", "program": "our DFT code", "energy_above_hull_meV_per_atom": 0, "magnetic_order": "antiferromagnetic"}, "run_times": {"this_property": ["Our DFT code, r²SCAN single point with Bader charges (24 atoms, 243 k-points, spin-polarised): 54 s on 16 vCPUs (AMD EPYC)."]}}